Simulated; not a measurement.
{"formula": "Y3RhSi3", "space_group": "Pnma", "property": "relaxed structure and formation energy", "method": {"name": "r²SCAN", "program": "dft", "known_error": "On alloys and other crystals with few anions or none in our tests, it missed measured formation enthalpies by 0.05 eV per atom and volumes by 1.5% on average. Its competing phases and elements may have used any of our builds. Put on one zero, their energies agreed within 0.13 meV per atom in nine of ten, but about one magnetic run in fifty ended in another state."}, "notes": ["A learned potential took the relaxation's first steps, and DFT finished it. No distortion of lower symmetry was looked for, except any that an order of spins or orbitals brings, so the crystal may be unstable against one.", "In our tests the cohesive energies of 22 transition metals missed by 0.4 eV per atom on average, and a compound carries its elements' errors in proportion.", "The states at the Fermi level are averaged over about 0.1 eV.", "A label such as Y1 counts that element's sites, in the structure's order.", "The formation energy is relative to hcp Y (ferromagnetic in r²SCAN, unlike the real metal; the moments lower that metal by about 40 meV per Y atom), fcc Rh and diamond Si."], "values": {"formation_energy_eV_per_atom": -0.986, "energy_above_hull_meV_per_atom": 11, "cohesive_energy_eV_per_atom": 5.53, "band_gap_eV": 0.0, "states_at_fermi_level_per_eV_per_atom": 0.35, "unenhanced_sommerfeld_coefficient_mJ_per_K2_per_mol_of_atoms": 0.83, "density_g_per_cm3": 5.4, "volume_Å3_per_atom": 19.94, "magnetic_order": "antiferromagnetic", "kind_of_order_is_decided_in_this_method": true, "net_moment_μB_per_formula_unit": 0.0, "dimensions_of_bonding": 3, "is_polar": false, "nearest_neighbours_Å": {"Rh–Si": 2.48, "Si–Si": 2.52, "Y–Si": 2.84}, "neighbours": {"Y1": "7 Si at 2.84 to 3.09 Å, 3 Rh (1 at 3.16 and 2 at 3.30 Å) and 5 Y at 3.34 to 3.59 Å", "Y2": "6 Si at 2.87 to 3.12 Å, 7 Y at 3.36 to 3.83 Å and 2 Rh at 3.40 Å", "Y3": "6 Si (4 at 2.90 and 2 at 3.06 Å), 3 Rh (2 at 3.22 and 1 at 3.26 Å) and 5 Y at 3.49 to 3.68 Å", "Rh": "4 Si (3 at 2.48 and 1 at 2.65 Å) and 8 Y at 3.16 to 3.40 Å", "Si1": "1 Si at 2.54 Å, 1 Rh at 2.65 Å and 7 Y at 2.90 to 3.12 Å", "Si2": "2 Rh at 2.48 Å, 1 Si at 2.52 Å and 6 Y at 2.84 to 3.09 Å", "Si3": "1 Rh at 2.48 Å, 2 Si at 2.52 and 2.54 Å and 6 Y (2 at 2.89, 2 at 2.90 and 2 at 3.04 Å)"}, "lowest_mixture_of_other_formulas": [{"formula": "Y2RhSi2", "space_group": "C2/m", "share_of_atoms": 0.714, "formation_energy_eV_per_atom": -1.035, "structure_is_from": "the Materials Project"}, {"formula": "YSi", "space_group": "Cmcm", "share_of_atoms": 0.286, "formation_energy_eV_per_atom": -0.9, "structure_is_from": "the Materials Project"}], "energy_above_that_mixture_meV_per_atom": 10}, "structure": {"cell": {"a": 12.376, "b": 4.228, "c": 10.673}, "sites": [["Y", "4c", 0.0217, 0.25, 0.1187], ["Y", "4c", 0.1032, 0.25, 0.4193], ["Y", "4c", 0.3016, 0.25, 0.1621], ["Rh", "4c", 0.1828, 0.25, 0.8894], ["Si", "4c", 0.0414, 0.25, 0.7026], ["Si", "4c", 0.3213, 0.25, 0.5112], ["Si", "4c", 0.3409, 0.25, 0.7463]], "relaxed_in": "r²SCAN", "before_relaxation": {"source": "a guess, made by putting other elements into another crystal's structure, and relaxing or resizing it with learned potentials", "space_group": "Pnma", "cell": {"a": 12.355, "b": 4.273, "c": 10.537}, "sites": [["Y", "4c", 0.0255, 0.25, 0.1162], ["Y", "4c", 0.1027, 0.25, 0.4188], ["Y", "4c", 0.303, 0.25, 0.1659], ["Rh", "4c", 0.1825, 0.25, 0.8895], ["Si", "4c", 0.041, 0.25, 0.7034], ["Si", "4c", 0.3204, 0.25, 0.5072], ["Si", "4c", 0.3414, 0.25, 0.7448]]}}, "notes_on_the_results": {"notes": ["The hull is built from a list of measured and predicted phases of these elements, in the same method. Most of those were relaxed by a learned potential and then loosely by DFT, which in a few left the potential's cell as it was. Unlike the crystal, the competing phases and elements weren't searched for opposed orders of spins that no one atom holds, which could lower some of them.", "The crystal lies 11 meV per atom above another structure of this formula, one from the Materials Project in space group C2/m. That structure has a formation energy of −0.998 eV per atom and 20.2 Å³ per atom, and is listed with 14 atoms in its primitive cell. On its own mesh of k-points, that structure's gap is zero in r²SCAN. The Materials Project or the COD lists a sample in that space group.", "The relaxed crystal is itself among the listed phases, one built by analogy with a form of Sc₃RhSi₃.", "Each spin is spread over several atoms or lies between them. The spin density's absolute value adds up to 0.43 μB per formula unit, and the moments within atomic spheres, without their signs, to 0.11. The state that counts as parallel spins has a net moment of 0.32 μB per formula unit. DFT often gives a metal weak moments that the real one lacks, so this one's may not be real."]}, "run_times": {"relaxation_and_ground_state": ["The learned potential PET-MAD, first guess at the structure, which DFT may not use (28 atoms): 10 s on 4 vCPUs (Intel Xeon).", "r²SCAN single point (28 atoms, 20 k-points, spin-polarised): 74 s on 4 vCPUs (Intel Xeon).", "r²SCAN single point, 10 runs: from 14 s (28 atoms, 72 k-points, light settings) to 3.5 min (56 atoms, 36 k-points, spin-polarised, light settings) on 16 vCPUs (Intel Xeon), summing to 12 min.", "r²SCAN relaxation, 2 runs (28 atoms, 84 k-points, 6 steps): 35 s and 2.2 min (spin-polarised) on 16 vCPUs (Intel Xeon).", "r²SCAN single point, 22 runs (spin-polarised): from 20 s (28 atoms, 48 k-points, light settings) to 4.5 min (56 atoms, 80 k-points) on 16 vCPUs (Intel Xeon), summing to 32 min.", "r²SCAN single point with band energies (56 atoms, 80 k-points, bands at 77 k-points, spin-polarised): 6.0 min on 16 vCPUs (Intel Xeon).", "Together these used 14 vCPU-hours."]}}